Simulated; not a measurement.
{"formula": "VMnRuIr", "space_group": "F-43m", "property": "magnetocrystalline anisotropy and orbital moments", "method": {"name": "r²SCAN with spin–orbit coupling, in the projected form, by second variation, summed by tetrahedra", "program": "dft", "known_error": "On 20 ferromagnetic metals in our tests, given their measured structures and orders, it had the measured easy direction for 16 and the anisotropy constant within a factor of two for 10, but another order can reverse its sign. r²SCAN has no unique form for spins that can tilt. On 60 random magnets with small cells, in the DFT code but with smearing, older PAW data and coarser k-meshes, the spin–orbit part in its multicollinear form, which we trust less, differed from the projected form's by a median of 21%, and had the other sign for 6. In the projected form, second variation came within 10% of self-consistent runs for 56 of the 58 of those that had both."}, "notes": ["These values belong to the calculated collinear order, which may well not be the real one, and another order would have others.", "The anisotropy is for 0 K, and includes the dipolar energy. We haven't tested the orbital moments against measurements.", "The remaining notes are on the crystal's structure and ground state.", "A non-collinear magnetic order, of which none was calculated, may be lower.", "r²SCAN can give a metal moments that are too large, or that the real one lacks, and can choose the wrong order."], "caution": "Some of these results are doubtful; see the notes after them.", "values": {"anisotropy_constant_MJ_per_m3": -0.32, "anisotropy_energy_meV_per_magnetic_atom": -0.11, "easy_plane_at_right_angles_to": "[1 −1 1]", "direction_is_clear_of_the_k_point_error": true, "orbital_moments_μB": {"spins along [1 −1 1]": {"V": 0.009, "Mn": 0.03, "Ru": 0.011, "Ir": 0.02}, "spins along [110]": {"V": 0.011, "Mn": 0.032, "Ru": 0.005, "Ir": 0.016}}}, "structure": {"cell": {"a": 6.025}, "sites": [["V", "4a", 0, 0, 0], ["Mn", "4b", 0.5, 0.5, 0.5], ["Ru", "4c", 0.25, 0.25, 0.25], ["Ir", "4d", 0.75, 0.75, 0.75]], "relaxed_in": "r²SCAN", "starting_structure": "a calculated one from the Alexandria database"}, "ground_state": {"method": "r²SCAN", "program": "dft", "energy_above_hull_meV_per_atom": 8, "magnetic_order": "antiferromagnetic", "kind_of_order_is_decided_in_this_method": false}, "notes_on_the_results": {"notes": ["In the calculated order, spins are opposed in 1/4 of the Mn–Mn pairs at 4.26 Å and in half at 6.02 Å. The real crystal's pattern can be another.", "Spin–orbit coupling is added to the collinear state by second variation. In r²SCAN the spin moments within atomic spheres are V ±0.33 and ±0.04; Mn ±3.78; Ru ±0.40 and ±0.19; Ir ±0.31 and ±0.15 μB. The magnetic atoms are taken to be those of Mn.", "The spins lie in the plane at right angles to [1 −1 1]. Along [1 −1 1] they cost 0.111 meV per magnetic atom more, so K = −0.324 MJ/m³, to within about 0.020 from the k-points and how they are summed. The order has less symmetry than the crystal, and this is for the domain whose spins are reversed by the shortest step along [1 −1 2] and kept by that along [121].", "In meV per magnetic atom, the energy along [110] less that along [1 −1 1] is made of +0.029 from spin–orbit coupling in second variation with smearing, −0.012 from removing the smearing and −0.128 from the dipolar fields between the atoms (without a sample's shape). Half the change in each element's spin–orbit energy is V −0.022, Mn +0.004, Ru −0.211, Ir +0.236. That splits what two elements cause together equally between them, and would add up to the first part if second order were exact.", "Orbital moments are means over a site's atoms, projected on orthogonalised (Löwdin) atomic orbitals, in second variation, and positive where parallel to the atom's spin.", "The elements' parts nearly cancel, so second variation may be far off a self-consistent result.", "The dipolar part is summed over the spin density of the run without spin–orbit coupling. It leaves out each atom's field on itself, taking an atom to be all the points that lie nearest to it. With touching spheres as the atoms, it would be −0.129 meV per magnetic atom, in place of −0.128.", "In its projected form, r²SCAN sees the spin density only along the direction that is being tested, so a tilt of the spins away from that direction has no exchange field.", "By the DFT code's own check, second variation's spin–orbit part may be off even in sign, through terms of higher order in the coupling or too coarse a k-mesh.", "The finest k-mesh has 1,568 points. The directions' energies are summed on it by tetrahedra, which have no smearing but converge more slowly with the k-mesh. The density, the spin and orbital moments and the elements' shares have a Gaussian smearing of 0.1 eV. The PAW data and the cutoff, of 627 eV, are the defaults of the DFT code.", "The remaining notes are on the crystal's structure and ground state.", "The magnetic order is undecided, since the lowest states are too close to rank with confidence.", "In its magnetic order, a distortion shifts atoms by up to 0.02 Å, which is averaged out in the structure that is given."]}, "run_times": {"this_property": ["r²SCAN single point (16 atoms, 196 k-points, spin-polarised): 28 s on 8 vCPUs (Intel Xeon).", "NumPy and SciPy, dipolar sum over the spin density: 5 s on 8 vCPUs (Intel Xeon).", "r²SCAN single point with force-theorem magnetic anisotropy, continued from the converged state, 2 runs (16 atoms, 196 k-points, spin-polarised): 1.9 min and 7.8 min (1,568-point k-mesh for the non-self-consistent bands) on 8 vCPUs (Intel Xeon).", "Together these used 82 vCPU-minutes."]}}